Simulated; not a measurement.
{"formula": "SiC", "crystal": "4H-SiC", "space_group": "P6_3mc", "property": "how much a point defect lowers the lattice thermal conductivity", "of": {"defect": "Gd on C's site", "site": "2a (0, 0, 0.1874)", "charge": 2, "unpaired_electrons": 1, "guest's_distance_from_that_site_in_r²SCAN_Å": 0.98, "masses_amu": {"Gd": 157.2, "C": 12.0}, "1e20_per_cm3_as_percent_of_the_atoms": 0.1}, "series": ["Defects on C's site in 4H-SiC, at a charge of +2, as scatterers of heat", "Gd on C's site in 4H-SiC, at each charge, as a scatterer of heat", "Gd on C's site in different crystals, at a charge of +2, as a scatterer of heat"], "method": {"programs": "VASP 6.6.1 for the forces, phono3py 4.13 for three-phonon scattering and the Boltzmann equation, FourPhonon 1.3 for four-phonon scattering, and our own scripts for the sum over the three lowest branches, isotope scattering (by Tamura's formula), relaxations, force constants and T-matrix", "steps": ["The defect's spin and starting structure were taken from a separate search of ours in VASP, among several structures. By that search's energies in r²SCAN, set against HSE06's band edges, this is its stable charge for Fermi levels from 1.3 to 2.07 eV above the valence-band top, in a gap of 3.14 eV.", "It was relaxed in r²SCAN in supercells of 72 and 256 sites, and from r²SCAN's structure in HSE06 and in PBEsol in 72, each at that method's own lattice constants, in a uniform background charge, with its spin held. Since one k-point can distort a defect in the small supercell, r²SCAN relaxed it there with 3 symmetric ones, and the force that one alone then leaves was taken out of the other two methods' relaxations. Its distances and stretching constants are given for the large supercell in r²SCAN, and for the small one in the other two.", "In each of those, force constants were calculated for the guest and its first neighbours, and for any far-moved or spin-bearing atoms and their neighbours, by moves of ±0.02 Å, with symmetry used for equivalent atoms. In r²SCAN's small supercell that was done for the nearest 21 atoms, out to about the second neighbours, and every method takes the outer ones' part from there. HSE06 and PBEsol take the change from the small supercell to the large one from r²SCAN. Further out, to about 8 Å, the change in the force constants comes from the defect's strain and the pure crystal's third-order constants.", "Each phonon's rate of scattering is the T-matrix's, which holds to all orders for one defect in an endless crystal (after Mingo and others, 2010). It's averaged over the defect's orientations, multiplied by the concentration, and added to the phonon's other rates. A rate that is given for a frequency is a weighted mean over the phonons within about 12% of it, each scaled to it as the fourth power (or within about 20% and as the square, for the pure crystal's). So near a sharp resonance it can be far from the rate at that very frequency. Mass and bonds interfere, so their separate parts don't add up to the whole. A resonance here is a frequency at which one scattering channel's phase shift rises through an odd multiple of π/2, where that channel scatters as strongly as it can. It may be sharp or very broad, and is counted only if the shift goes on by at least 0.1π before it falls back. The shifts are found with the crystal's spectrum smoothed over about 0.2% of its highest frequency, so a resonance that needs a sharper feature of that spectrum, such as a flat band's edge, isn't counted. In 200 tests on coarser grids of frequencies and wavevectors, 96% gave the same result within 3%. In the others the lowest resonance moved by up to 60%, or was found on only one grid.", "The pure crystal was relaxed in each method, at 0 K and with no thermal expansion. HSE06's was relaxed in r²SCAN with the hybrid's change in the forces and stress added, as found in a supercell of 72 atoms.", "Its harmonic force constants come from moving each atom by ±0.02 Å, in r²SCAN in a supercell of 256 atoms. HSE06's and PBEsol's are those, plus the method's own difference from r²SCAN in 72 atoms. Each supercell has one k-point, away from Γ, and a cutoff of 420 eV. The dipoles' long-range part has VASP's Born charges in PBEsol, and the electronic permittivity in r²SCAN from our DFT code. It's multiplied by 1.02 in HSE06 and 0.92 in PBEsol, as fitted to their distant force constants.", "Its third- and fourth-order constants were fitted to the forces in small, randomly shaken supercells, in r²SCAN and in PBEsol. HSE06 has no fit of its own. It takes r²SCAN's, with the third order multiplied by 1.03, the ratio of the two methods' cubic forces in one shaken supercell.", "The conductivity is the lattice's alone, with three-phonon, four-phonon and natural isotope scattering, and is a mean over directions unless one is named. Relaxation times were summed over a mesh of 3,703 wavevectors, except in the three lowest branches, which our own script summed over 6,000 distinct ones that crowd towards Γ. There the three- and four-phonon rates are interpolated, with the three-phonon ones near Γ calculated on meshes two and four times as fine. For longer waves than were calculated, both are taken to fall as the square of the frequency. What the full solution of the Boltzmann equation adds to the relaxation times' result was taken from a mesh of 1,125 wavevectors, and the tunnelling between branches was added."], "known_error": "This method missed our pass mark against measurements at 300 K. For 11 impurities that give few free carriers, r²SCAN's added thermal resistivity is typically off by a factor of 1.6, either way, where the mark was 1.5. The worst three are off by 2.5 to 3, and the conductivity itself typically by 22%. Of 21 pairs of their samples that differ clearly, 15 are in the right order. A twelfth impurity gave no result. It's much worse for dopants that give free carriers. For five in Si, 3C-SiC and GaN, the measured added resistivity is typically four times r²SCAN's, and can be far more, probably because the carriers' own scattering is left out. So these values aren't those of a crystal with that many free carriers. The change in the force constants is cut off beyond the nearest atoms, in every method alike. Against r²SCAN's own forces for a frozen sound wave, on ten dopants, that put the bonds' part of the scattering off by about 10% in the middle of the acoustic band, and by a typical factor of 1.5 (2.7 at worst) at the lowest frequencies tested, either way. Against published calculations of 12 defects, r²SCAN's added resistivity is within 40% for nine. For three shallow dopants it's about two to four times smaller than theirs, which we haven't explained."}, "results": {"r²SCAN": {"mean_conductivity_at_300_K_without_free_carriers_W_per_m_K": {"pure": 412, "1e17 per cm³": 405, "1e18 per cm³": 365, "1e19 per cm³": 231, "1e20 per cm³": 77.1, "1e21 per cm³": 21.0}, "defects_per_cm3_that_lower_it_by": {"a tenth": 8.3e+17, "half": 1.4e+19}, "with_1e20_defects_per_cm3": {"fall_at_300_K_percent": 81, "added_thermal_resistivity_at_300_K_m_K_per_kW": 11, "conductivity_at_300_K_with_part_of_the_scattering_W_per_m_K": {"the change of mass alone": 130, "the change of the bonds alone": 127}, "other_conductivities_W_per_m_K": {"across c, at 300 K": {"pure": 438, "with_defects": 77.4}, "along c, at 300 K": {"pure": 360, "with_defects": 76.6}, "at 200 K": {"pure": 898, "with_defects": 106}, "at 400 K": {"pure": 260, "with_defects": 65.4}, "at 600 K": {"pure": 150, "with_defects": 52.5}, "with boundaries that limit free paths to 20 nm, at 300 K": {"pure": 32.1, "with_defects": 19.6}, "with boundaries that limit free paths to 100 nm, at 300 K": {"pure": 93.8, "with_defects": 34.0}, "with boundaries that limit free paths to 1000 nm, at 300 K": {"pure": 233, "with_defects": 47.0}}, "below_which_half_of_the_heat_is_carried_by_relaxation_times_at_300_K": {"frequency_THz": {"pure": 5.1}, "free_path_nm": {"pure": 700}}, "mean_scattering_rates_of_phonons_at_300_K_per_ns": {"2 THz": {"by_the_defects": 9.5, "by_their_mass_alone": 2.8, "by_their_bonds_alone": 1.2, "in_the_pure_crystal": 1.9}, "3 THz": {"by_the_defects": 89, "by_their_mass_alone": 28, "by_their_bonds_alone": 18, "in_the_pure_crystal": 6.6}, "4 THz": {"by_the_defects": 270, "by_their_mass_alone": 350, "by_their_bonds_alone": 210, "in_the_pure_crystal": 6.6}, "6 THz": {"by_the_defects": 120, "by_their_mass_alone": 190, "by_their_bonds_alone": 120, "in_the_pure_crystal": 22}, "8 THz": {"by_the_defects": 250, "by_their_mass_alone": 68, "by_their_bonds_alone": 210, "in_the_pure_crystal": 30}, "12 THz": {"by_the_defects": 250, "by_their_mass_alone": 79, "by_their_bonds_alone": 240, "in_the_pure_crystal": 100}}}, "lowest_resonance": {"frequency_THz": 1.6}, "the_guest's_neighbours": [{"to": "1 Si", "distance_Å": 2.37, "stretching_constant_eV_per_Å2": 15.7}, {"to": "1 Si", "distance_Å": 2.38, "stretching_constant_eV_per_Å2": 18.2}, {"to": "2 C", "distance_Å": 2.48, "stretching_constant_eV_per_Å2": 5.6}, {"to": "2 Si", "distance_Å": 2.68, "stretching_constant_eV_per_Å2": 8.5}], "C's_neighbours_in_the_pure_crystal": [{"to": "4 Si", "distance_Å": 1.89, "stretching_constant_eV_per_Å2": 10.1}], "principal_stiffnesses_against_moving_that_atom_alone_eV_per_Å2": {"Gd": [8.9, 20.4, 41.6], "C in the pure crystal": [25.3, 25.3, 25.5]}}, "HSE06": {"no_result": "Its force constants in HSE06, in the small supercell, leave one distortion unstable, but relaxing along that gained under 1 meV. So either its well is too flat for these force constants to resolve, or the single k-point has softened it, and no harmonic scattering rates can be given."}, "PBEsol": {"no_result": "Relaxed in PBEsol with one k-point, it left r²SCAN's structure, so it was relaxed again with 3 symmetric ones. Its force constants, which have one k-point, then leave a distortion unstable, along which it gains under 1 meV with the symmetric ones. So that is probably the single k-point's doing, and no harmonic scattering rates can be given."}}, "agreement": "Fewer than two methods gave a result, so there's nothing to compare.", "structure": {"host": {"cell_in_Å": {"r²SCAN": {"a": 3.076, "c": 10.071}, "HSE06": {"a": 3.069, "c": 10.048}, "PBEsol": {"a": 3.079, "c": 10.08}}, "sites_in_r²SCAN": [["Si", "2a", 0.0, 0.0, 0.0], ["Si", "2b", 0.3333, 0.6667, 0.25], ["C", "2a", 0.0, 0.0, 0.1874], ["C", "2b", 0.3333, 0.6667, 0.4381]], "starting_structure": "a calculated one from the Alexandria database"}, "the_guest's_place_in_r²SCAN_as_fractions_of_the_cell": [0.109, 0.891, 0.109], "nearby_atoms_in_r²SCAN_in_Å_from_the_guest_with_x_along_a_and_y_in_the_plane_of_a_and_b": [["Gd", 0.0, 0.0, 0.0], ["Si", -0.54, 0.31, -2.28], ["Si", 1.35, -0.78, 1.8], ["C", 1.08, 1.21, -1.87], ["C", -0.51, -1.55, -1.87], ["Si", -0.59, 2.12, 1.53], ["Si", -2.13, -0.55, 1.53], ["C", 1.05, -2.37, 0.79], ["C", 2.57, 0.27, 0.79], ["Si", 1.07, -2.4, -1.14], ["Si", 2.62, 0.27, -1.14], ["C", -2.08, 1.2, -1.8], ["C", 1.02, 2.92, 0.78], ["C", -2.02, -2.34, 0.78], ["Si", 1.03, 2.97, -1.12], ["Si", -2.06, -2.38, -1.12]]}, "notes": {"on all the methods": ["These values are for this defect alone, spread at random, with no clusters or precipitates. The higher concentrations may be far more than the crystal can dissolve.", "A charged defect comes with free carriers or with other defects that balance its charge, and their own scattering is left out, as is any heat that carriers conduct. For a shallow dopant, the free carriers can scatter more than the dopant does.", "The charge's pull on the ions is included only within the supercell. In 16 tests in r²SCAN, carrying it on to 11 Å by Coulomb's law typically raised the added resistivity by about 10% (from −4 to +21%), so it's probably a little low here, unless other charges screen that pull. The rates at the lowest frequencies typically rose by half, and at most nearly threefold, while some others fell. In 56 more tests it moved the lowest resonance by over 10% in about a tenth, and at most by a factor of two.", "Scattering by the defect's spin, or by its hopping between equivalent distortions, is left out.", "The 4f electrons of Gd are held in the core, as many as Gd³⁺ has.", "In r²SCAN the guest has moved 1.0 Å off the site of the C that it replaces, so it isn't a plain substitution.", "Spin–orbit coupling is left out.", "In r²SCAN, the added resistivity at 1e20 per cm³ changes by 6% without the finest mesh of wavevectors, by relaxation times, and by 1.3% if the second neighbours' own force constants come from the strain alone.", "In the small supercell, one k-point leaves a force of up to 0.13 eV/Å in r²SCAN on the structure that was relaxed with several. So the defect feels its periodic images strongly there, and the other methods' differences from r²SCAN are less sure.", "The pure crystal's own force constants and scattering rates were calculated once beforehand, in 392 core-hours, which the runs below leave out.", "VASP prints its BRMIX warning once in a charged cell's first, rough run, since that starts from neutral atoms' density. That one is harmless."], "on r²SCAN": ["Left free, it lost some of the symmetry of r²SCAN's structure in the small supercell, but gained under 1 meV by that. The single k-point lacks that symmetry too and is the likely cause, so it was relaxed again with the symmetry held, and that is the structure used."]}, "run_times": ["r²SCAN relaxation in VASP, 6 runs (72 to 256 atoms): 919 to 4,844 s each on 32 vCPUs (AMD EPYC).", "r²SCAN relaxation in VASP (72 atoms): 94 s on 16 vCPUs (AMD EPYC).", "r²SCAN force constants in VASP, 5 runs (72 atoms): 551 to 2,656 s each on 16 vCPUs (AMD EPYC, Intel Xeon).", "the change in the force constants, and the supercell's stability, 20 runs: 1 to 3 s each on 4 vCPUs (AMD EPYC, Intel Xeon).", "r²SCAN force constants in VASP, 9 runs (256 atoms): 2,981 to 8,689 s each on 32 vCPUs (AMD EPYC, Intel Xeon).", "the T-matrix, and the Boltzmann equation in phono3py: 287 s on 16 vCPUs (Intel Xeon).", "the scattering's phase shifts, for any resonances: 90 s on 16 vCPUs (AMD EPYC).", "HSE06 relaxation in VASP, 4 runs (72 atoms): 682 to 1,688 s each on 16 vCPUs (AMD EPYC, Intel Xeon).", "HSE06 single point, with the orbitals' phases, in VASP (72 atoms): 297 s on 16 vCPUs (Intel Xeon).", "HSE06 force constants in VASP, 7 runs (72 atoms): 1,160 to 2,600 s each on 16 vCPUs (AMD EPYC, Intel Xeon).", "PBEsol relaxation in VASP, 5 runs (72 atoms): 51 to 431 s each on 16 vCPUs (AMD EPYC, Intel Xeon).", "PBEsol force constants in VASP, 5 runs (72 atoms): 450 to 2,393 s each on 16 vCPUs (AMD EPYC, Intel Xeon).", "PBEsol relaxation in VASP, 3 runs (72 atoms): 266 to 1,375 s each on 32 vCPUs (AMD EPYC, Intel Xeon)."]}